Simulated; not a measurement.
{"formula": "Sr2CuIn8", "space_group": "P4/mmm", "property": "relaxed structure and formation energy", "method": {"name": "r²SCAN", "program": "dft", "known_error": "On alloys and other crystals with few anions or none in our tests, it missed measured formation enthalpies by 0.05 eV per atom and volumes by 1.5% on average. Its competing phases and elements may have used any of our builds. Put on one zero, their energies agreed within 0.13 meV per atom in nine of ten, but about one magnetic run in fifty ended in another state."}, "notes": ["A learned potential took the relaxation's first steps, and DFT finished it. No distortion of lower symmetry was looked for, except any that an order of spins or orbitals brings, so the crystal may be unstable against one.", "The hull is built from a list of measured and predicted phases of these elements, in the same method. Most of those were relaxed by a learned potential and then loosely by DFT, which in a few left the potential's cell as it was.", "In our tests the cohesive energies of 22 transition metals missed by 0.4 eV per atom on average, and a compound carries its elements' errors in proportion.", "The states at the Fermi level are averaged over about 0.1 eV.", "A label such as In1 counts that element's sites, in the structure's order.", "The formation energy is relative to fcc Sr (ferromagnetic in r²SCAN, unlike the real metal; the moments lower that metal by about 8 meV per Sr atom), fcc Cu and tetragonal In.", "Our list of phases has no other structure of this formula, so none was compared."], "structure": {"cell": {"a": 4.788, "c": 12.459}, "sites": [["Sr", "2g", 0, 0, 0.3063], ["Cu", "1a", 0, 0, 0], ["In", "2e", 0, 0.5, 0.5], ["In", "2h", 0.5, 0.5, 0.2966], ["In", "4i", 0, 0.5, 0.1189]], "relaxed_in": "r²SCAN", "before_relaxation": {"source": "a guess, made by putting other elements into a known structure and scaling its cell", "space_group": "P4/mmm", "cell": {"a": 4.88, "c": 12.323}, "sites": [["Sr", "2g", 0, 0, 0.3098], ["Cu", "1a", 0, 0, 0], ["In", "2e", 0, 0.5, 0.5], ["In", "2h", 0.5, 0.5, 0.3033], ["In", "4i", 0, 0.5, 0.1246]]}}, "values": {"formation_energy_eV_per_atom": -0.297, "energy_above_hull_meV_per_atom": 79, "cohesive_energy_eV_per_atom": 2.72, "band_gap_eV": 0.0, "states_at_fermi_level_per_eV_per_atom": 0.52, "unenhanced_sommerfeld_coefficient_mJ_per_K2_per_mol_of_atoms": 1.22, "density_g_per_cm3": 6.73, "volume_Å3_per_atom": 25.97, "magnetic_order": "none", "dimensions_of_bonding": 3, "is_polar": false, "nearest_neighbours_Å": {"Cu–In": 2.82, "In–In": 2.96, "Sr–In": 3.34}, "neighbours": {"Sr": "12 In (4 at 3.34, 4 at 3.39 and 4 at 3.40 Å)", "Cu": "8 In at 2.82 Å [cube]", "In1": "8 In (4 at 3.39 and 4 at 3.49 Å) and 4 Sr at 3.40 Å [cuboctahedron]", "In2": "8 In (4 at 3.26 and 4 at 3.49 Å) and 4 Sr at 3.39 Å [cuboctahedron]", "In3": "2 Cu at 2.82 Å, 7 In (1 at 2.96, 2 at 3.26 and 4 at 3.39 Å) and 2 Sr at 3.34 Å"}, "shortest_distances_of_other_pairs_Å": {"Sr–Cu": 3.82}, "lowest_mixture_of_other_formulas": [{"formula": "SrIn4", "space_group": "I4/mmm", "share_of_atoms": 0.455, "formation_energy_eV_per_atom": -0.407, "structure_is_from": "the Materials Project"}, {"formula": "CuIn2", "space_group": "Fm-3m", "share_of_atoms": 0.273, "formation_energy_eV_per_atom": -0.078, "structure_is_by_analogy": true}, {"formula": "SrIn2", "space_group": "P6_3/mmc", "share_of_atoms": 0.273, "formation_energy_eV_per_atom": -0.621, "structure_is_from": "the Materials Project"}], "energy_above_that_mixture_meV_per_atom": 79}, "notes_on_the_results": {"notes": ["No lower state came from starting with parallel or opposed spins."]}, "run_times": {"relaxation_and_ground_state": ["The learned potential PET-MAD, first guess at the structure, which DFT may not use (11 atoms): 12 s on 4 vCPUs (AMD EPYC).", "r²SCAN single point, 8 runs (11 atoms): from 11 s (128 k-points, light settings) to 36 s (128 k-points, spin-polarised, light settings) on 4 vCPUs, summing to 2.6 min.", "r²SCAN single point, 2 runs (22 atoms, 64 k-points, spin-polarised, light settings): 17 to 24 s each on 16 vCPUs (AMD EPYC).", "r²SCAN relaxation, 2 runs (11 atoms): 10 s (128 k-points, 5 steps) and 13 s (324 k-points, 4 steps) on 16 vCPUs.", "r²SCAN single point with band energies (11 atoms, 144 k-points, bands at 102 k-points): 12 s on 16 vCPUs (AMD EPYC).", "Together these used 31 vCPU-minutes."]}}